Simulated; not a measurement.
{"formula": "Pt9Sn2Sb", "space_group": "P4/mmm", "property": "relaxed structure and formation energy", "method": {"name": "r²SCAN", "program": "our DFT code", "known_error": "On alloys and other crystals with few anions or none in our tests, it missed measured formation enthalpies by 0.05 eV per atom and volumes by 1.5% on average. Its competing phases and elements may have used any of our builds. Put on one zero, their energies agreed within 0.13 meV per atom in nine of ten, but about one magnetic run in fifty ended in another state."}, "notes": ["A learned potential took the relaxation's first steps, and DFT finished it. No distortion of lower symmetry was looked for, except any that an order of spins or orbitals brings, so the crystal may be unstable against one.", "The values with spin–orbit coupling rest on a further run, with no atom moved. All the others leave it out. In our tests on six compounds, our DFT code and VASP differed by 0.01 eV per atom on average in the coupling's effect on the formation energy.", "The hull is built from a list of measured and predicted phases of these elements, in the same method. Most of those were relaxed by a learned potential and then loosely by DFT, which in a few left the potential's cell as it was.", "In our tests the cohesive energies of 22 transition metals missed by 0.4 eV per atom on average, and a compound carries its elements' errors in proportion.", "The states at the Fermi level are averaged over about 0.1 eV.", "A label such as Pt1 counts that element's sites, in the structure's order.", "The formation energy is relative to fcc Pt, grey Sn and rhombohedral Sb.", "Our list of phases has no other structure of this formula, so none was compared.", "r²SCAN puts grey tin, the reference for Sn, about 0.1 eV per atom too far below white tin, the metal (against the real difference in Mehl et al., arXiv:2010.07168). So a metal's formation energy can be about 0.1 eV too high for each Sn atom, as our fit to measured intermetallics also finds, with a wide scatter. That changes its energy above the hull only where elemental Sn is a competing phase."], "structure": {"cell": {"a": 4.037, "c": 12.087}, "sites": [["Pt", "1a", 0, 0, 0], ["Pt", "2e", 0, 0.5, 0.5], ["Pt", "2g", 0, 0, 0.3329], ["Pt", "4i", 0, 0.5, 0.1674], ["Sn", "2h", 0.5, 0.5, 0.3355], ["Sb", "1c", 0.5, 0.5, 0]], "relaxed_in": "r²SCAN", "before_relaxation": {"source": "a calculated one from the Alexandria database", "space_group": "P4/mmm", "cell": {"a": 4.074, "c": 12.17}, "sites": [["Pt", "1a", 0, 0, 0], ["Pt", "2e", 0, 0.5, 0.5], ["Pt", "2g", 0, 0, 0.3332], ["Pt", "4i", 0, 0.5, 0.1676], ["Sn", "2h", 0.5, 0.5, 0.335], ["Sb", "1c", 0.5, 0.5, 0]]}}, "values": {"formation_energy_eV_per_atom": -0.299, "energy_above_hull_meV_per_atom": 51, "cohesive_energy_eV_per_atom": 5.31, "band_gap_eV": 0.0, "states_at_fermi_level_per_eV_per_atom": 0.28, "unenhanced_sommerfeld_coefficient_mJ_per_K2_per_mol_of_atoms": 0.67, "density_g_per_cm3": 17.83, "volume_Å3_per_atom": 16.41, "magnetic_order": "none", "formation_energy_with_spin_orbit_eV_per_atom": -0.259, "band_gap_with_spin_orbit_eV": 0.0, "states_at_fermi_level_with_spin_orbit_per_eV_per_atom": 0.3, "dimensions_of_bonding": 3, "is_polar": false, "nearest_neighbours_Å": {"Pt–Sn": 2.83, "Pt–Pt": 2.84, "Pt–Sb": 2.85}, "neighbours": {"Pt1": "4 Sb at 2.85 Å and 8 Pt at 2.86 Å [cuboctahedron]", "Pt2": "4 Sn at 2.83 Å and 8 Pt (4 at 2.85 and 4 at 2.86 Å) [cuboctahedron]", "Pt3": "8 Pt (4 at 2.84 and 4 at 2.86 Å) and 4 Sn at 2.85 Å [cuboctahedron]", "Pt4": "8 Pt (2 at 2.84, 4 at 2.85 and 2 at 2.86 Å), 2 Sb at 2.86 Å and 2 Sn at 2.86 Å [cuboctahedron]", "Sn": "12 Pt (4 at 2.83, 4 at 2.85 and 4 at 2.86 Å) [cuboctahedron]", "Sb": "12 Pt (4 at 2.85 and 8 at 2.86 Å) [cuboctahedron]"}, "shortest_distances_of_other_pairs_Å": {"Sn–Sn": 3.98}, "lowest_mixture_of_other_formulas": [{"formula": "Pt3Sn", "space_group": "Pm-3m", "share_of_atoms": 0.667, "formation_energy_eV_per_atom": -0.393, "structure_is_from": "the Materials Project"}, {"formula": "Pt5Sb2", "space_group": "Cmcm", "share_of_atoms": 0.292, "formation_energy_eV_per_atom": -0.302, "structure_is_by_analogy": true}, {"formula": "Pt", "share_of_atoms": 0.042}], "energy_above_that_mixture_meV_per_atom": 51}, "notes_on_the_results": {"notes": ["The relaxed crystal is itself among the listed phases, one from Alexandria.", "No lower state came from starting with parallel spins."]}, "run_times": {"relaxation_and_ground_state": ["The learned potential PET-MAD, first guess at the structure, which DFT may not use (12 atoms): 13 s on 4 vCPUs (AMD EPYC).", "Our DFT code, r²SCAN single point, 5 runs (12 atoms): from 11 s (144 k-points, light settings) to 23 s (432 k-points) on 4 vCPUs (AMD EPYC), summing to 85 s.", "Our DFT code, r²SCAN relaxation (12 atoms, 243 k-points, 5 steps): 11 s on 16 vCPUs (AMD EPYC).", "Our DFT code, r²SCAN single point with band energies (12 atoms, 256 k-points, bands at 115 k-points): 13 s on 16 vCPUs (AMD EPYC).", "Our DFT code, r²SCAN single point with density of states (12 atoms, 147 k-points, 1,176-point k-mesh for the density of states): 13 s on 16 vCPUs (AMD EPYC).", "Our DFT code, r²SCAN+SOC single point with density of states (12 atoms, 147 k-points, 1,176-point k-mesh for the density of states): 48 s on 16 vCPUs (AMD EPYC).", "Together these used 29 vCPU-minutes."]}}